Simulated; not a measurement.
{"formula": "Cs2PbO3", "space_group": "Cmcm", "property": "spontaneous polarisation and its reversal", "method": {"name": "the symmetry of the structure as r²SCAN relaxed it, within 0.03 Å", "program": "dft", "known_error": "A shallow polar well can be lost in this method, as that of SbSI, a real ferroelectric, was in our tests."}, "notes": ["The values leave out spin–orbit coupling.", "The remaining notes are on the crystal's structure and ground state.", "The gap in r²SCAN is typically 20 to 30% too narrow, by our tests."], "values": {"spontaneous_polarisation_μC_per_cm2": 0}, "structure": {"cell": {"a": 11.377, "b": 7.846, "c": 6.087}, "sites": [["Cs", "8g", 0.1627, 0.146, 0.25], ["Pb", "4c", 0, 0.5888, 0.25], ["O", "4c", 0, 0.8489, 0.25], ["O", "8e", 0.3757, 0, 0]], "relaxed_in": "r²SCAN", "starting_structure": "a calculated one from the Materials Project"}, "ground_state": {"method": "r²SCAN", "program": "dft", "energy_above_hull_meV_per_atom": 0, "magnetic_order": "none"}, "notes_on_the_results": {"notes": ["The polar starting structure relaxes into one that isn't polar, and so has nothing to reverse.", "The remaining notes are on the crystal's structure and ground state.", "The crystal's relaxation began in space group Cmc2_1 with 12 atoms in the primitive cell, and ended within 0.03 Å of the higher symmetry of space group Cmcm."]}}